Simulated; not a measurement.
{"formula": "Ti2WPd", "space_group": "P4/mmm", "property": "electric field gradients and quadrupole couplings", "method": {"name": "r²SCAN", "program": "our DFT code", "known_error": "In our tests on 74 crystals, 83 quadrupole couplings of various elements lay typically 10% from the measured ones, and within 25% four times in five, though small ones can be far off."}, "notes": ["The gradients are for atoms at rest. Vzz is the tensor's principal value of largest size. A coupling is the size of eQVzz/h, for the isotope's tabulated quadrupole moment Q (Stone, IAEA, INDC(NDS)-0833, 2021).", "Spin–orbit coupling is left out, which can move the gradients at and beside W. In our tests it moved some heavy elements' by next to nothing, and Bi's in Bi₂Se₃ by over half.", "The gradient at Pd is what is left of large parts that cancel. In our repeats of gradients over 0.3 × 10²¹ V/m² that passed our other checks, our DFT code's and VASP's sizes differed by over a quarter at 3 of 36 sites of Pd and 12 of 55 of Pt.", "We haven't compared a gradient at W with measurement, so the known error doesn't cover it."], "caution": "Some of these results are doubtful; see the notes after them.", "values": {"sites": {"Ti": {"Vzz_1e21_V_per_m2": 1.29, "asymmetry": 0.0, "Vzz_axis": "along c (towards a neighbouring Ti)", "isotope": "49Ti", "quadrupole_coupling_size_MHz": 7.68, "highest_NQR_line_MHz": 1.65}, "W": {"Vzz_1e21_V_per_m2": 24.2, "asymmetry": 0.0}, "Pd": {"Vzz_1e21_V_per_m2": -8.79, "asymmetry": 0.0, "isotope": "105Pd", "quadrupole_coupling_size_MHz": 140, "highest_NQR_line_MHz": 42.1}}}, "structure": {"cell": {"a": 3.164, "c": 6.275}, "sites": [["Ti", "2g", 0, 0, 0.2403], ["W", "1c", 0.5, 0.5, 0], ["Pd", "1d", 0.5, 0.5, 0.5]], "relaxed_in": "r²SCAN", "starting_structure": "a calculated one from the Open Quantum Materials Database"}, "ground_state": {"method": "r²SCAN", "program": "our DFT code", "energy_above_hull_meV_per_atom": 0, "magnetic_order": "none"}, "notes_on_the_results": {"notes": ["At W and Pd, a coarser mesh of k-points may change the gradient by up to a quarter, or by 0.04 × 10²¹ V/m² where it is small."]}, "run_times": {"this_property": ["Our DFT code, r²SCAN single point with electric field gradients (4 atoms, 15,552 k-points): 12 s on 16 vCPUs (AMD EPYC).", "Our DFT code, r²SCAN single point with electric field gradients (4 atoms, 5,832 k-points): 23 s on 4 vCPUs (AMD EPYC).", "Together these used 4.7 vCPU-minutes."]}}